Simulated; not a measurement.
{"formula": "Cs2PbCdBr6", "space_group": "Fm-3m", "property": "relaxed structure and formation energy", "method": {"name": "r²SCAN+rVV10", "program": "dft"}, "notes": ["A learned potential took the relaxation's first steps, and DFT finished it. No distortion of lower symmetry was looked for, except any that an order of spins or orbitals brings, so the crystal may be unstable against one.", "The values with spin–orbit coupling rest on a further run, with no atom moved. All the others leave it out. In our tests on four compounds of Pb, formation energies lay 0.12 eV per atom below measured enthalpies on average without the coupling, and 0.03 below with it.", "The hull is built from a list of measured and predicted phases of these elements, in the same method. Most of those were relaxed by a learned potential and then loosely by DFT, which in a few left the potential's cell as it was.", "Without spin–orbit coupling, which lowers free atoms of Tl, Pb, Bi and Po, the cohesive energy is too high.", "The formation energy is relative to bcc Cs, fcc Pb, hcp Cd and solid Br₂.", "Our list of phases has no other structure of this formula, so none was compared.", "Without spin–orbit coupling, the gap in r²SCAN+rVV10 of a halide of Tl or Pb is typically about 10% too narrow.", "With spin–orbit coupling a gap in r²SCAN+rVV10 is usually too narrow, so it needn't be nearer the real one than the gap without."], "values": {"formation_energy_eV_per_atom": -1.473, "energy_above_hull_meV_per_atom": 22, "cohesive_energy_eV_per_atom": 2.96, "band_gap_eV": 2.23, "gap_is_direct": false, "least_direct_gap_eV": 3.06, "density_g_per_cm3": 4.82, "volume_Å3_per_atom": 36.69, "magnetic_order": "none", "formation_energy_with_spin_orbit_eV_per_atom": -1.443, "band_gap_with_spin_orbit_eV": 2.04, "least_direct_gap_with_spin_orbit_eV": 2.83, "dimensions_of_bonding": 3, "is_polar": false, "nearest_neighbours_Å": {"Cd–Br": 2.74, "Pb–Br": 2.94, "Cs–Br": 4.02}, "neighbours": {"Cs": "12 Br at 4.02 Å [CsBr₁₂ cuboctahedron]", "Pb": "6 Br at 2.94 Å [PbBr₆ octahedron]", "Cd": "6 Br at 2.74 Å [CdBr₆ octahedron]", "Br": "1 Cd at 2.74 Å, 1 Pb at 2.94 Å (Cd–Br–Pb 180°) and 4 Cs at 4.02 Å"}, "lowest_mixture_of_other_formulas": [{"formula": "CsCdBr3", "space_group": "P6_3/mmc", "share_of_atoms": 0.5, "formation_energy_eV_per_atom": -1.498, "structure_is_from": "the Materials Project"}, {"formula": "CsPbBr3", "space_group": "Pnma", "share_of_atoms": 0.5, "formation_energy_eV_per_atom": -1.491, "structure_is_from": "the Materials Project"}], "energy_above_that_mixture_meV_per_atom": 22}, "structure": {"cell": {"a": 11.364}, "sites": [["Cs", "8c", 0.25, 0.25, 0.25], ["Pb", "4a", 0, 0, 0], ["Cd", "4b", 0.5, 0.5, 0.5], ["Br", "24e", 0.2589, 0, 0]], "relaxed_in": "r²SCAN+rVV10", "before_relaxation": {"source": "a calculated one from the Alexandria database", "space_group": "Fm-3m", "cell": {"a": 11.591}, "sites": [["Cs", "8c", 0.25, 0.25, 0.25], ["Pb", "4a", 0, 0, 0], ["Cd", "4b", 0.5, 0.5, 0.5], ["Br", "24e", 0.2585, 0, 0]]}}, "notes_on_the_results": {"notes": ["Through its 6 Br, Pb shares corners with 6 Cd. Through its 6 Br, Cd shares corners with 6 Pb. That count leaves out Cs.", "No moments survive from a start with parallel spins.", "The band gap is indirect, from X to L. The least direct gap lies at a point near k = (0.67, 0.41, 0.41). Here k is in the reciprocal axes of the conventional cell."], "on_the_method": {"known_error": "On compounds with a large volume per atom in our tests, it missed measured formation enthalpies by 0.06 eV per atom and volumes by 1.7% on average. Its competing phases and elements may have used any of our builds. Put on one zero, their energies agreed within 0.13 meV per atom in nine of ten, but about one magnetic run in fifty ended in another state."}}, "run_times": {"relaxation_and_ground_state": ["The learned potential PET-MAD, first guess at the structure, which DFT may not use (10 atoms): 12 s on 4 vCPUs (AMD EPYC).", "r²SCAN+rVV10 single point, 2 runs (10 atoms): 8 s (16 k-points) and 12 s (3×3×3 k-mesh, spin-polarised) on 4 vCPUs (Intel Xeon).", "r²SCAN+rVV10 relaxation (10 atoms, 3×3×3 k-mesh, 5 steps): 22 s on 4 vCPUs (Intel Xeon).", "r²SCAN+rVV10 relaxation (10 atoms, 5×5×5 k-mesh, 2 steps): 4 s on 16 vCPUs (AMD EPYC).", "r²SCAN+rVV10 single point with band energies, 3 runs (10 atoms, 3×3×3 k-mesh): from 12 s (bands at 22 k-points) to 26 s (bands at 41 k-points) on 4 vCPUs (Intel Xeon), summing to 61 s.", "r²SCAN+rVV10+SOC single point with band energies, 2 runs (10 atoms, 16 k-points): 6 s (bands at 10 k-points) and 11 s (with a search for the band edges over many further k-points) on 16 vCPUs.", "Together these used 13 vCPU-minutes."]}}